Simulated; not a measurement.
{"material": "VSi₂ on BP(110)", "family": "semiconductors under one contact", "design": {"semiconductor": "BP", "face": "(110)", "contact": "VSi2"}, "name": "VSi₂ on BP(110)", "semiconductor": "BP", "semiconductor_face": "(110)", "contact": "VSi2", "contact_structure": "CrSi₂ type", "contact_space_group": "P6_222", "spin": "none, so any magnetic order is left out", "terminating_element": null, "segregated_element": null, "method": "Periodic cells of alternating semiconductor and contact, each with two interfaces and its own orientation of the contact, which takes the strain. The learned potential PET-MAD chose each cell's endings and arrangement. Our DFT code then relaxed all but the semiconductor's middle in r²SCAN (PAW, 480 eV). A barrier joins r²SCAN's Fermi level to the bulk's HSE06 band edges through the electrostatic potential in that middle, with spin–orbit coupling in the valence edge. It and the interface energy are means of the cell's two interfaces. The interface energy is against the bulk semiconductor and the strained contact, whose strain energy is the learned potential's, at the chemical potentials given, which are in the middle of any range that is left free, and against the pure element for any added atoms. That with no reservoir has each cell at the potentials that favour it least, of those that the two crystals allow. A relaxation has settled once its forces are under 0.12 eV/Å and the next step promises under 0.03 eV, or once they are under 0.35 eV/Å and two steps have gained under 0.03 eV.", "check_against_measurements": {"summary": "The calculated electron barriers were compared with 84 published values, for cleanly laid metals and a few silicides on 16 semiconductors, and their difference between two semiconductors under one contact was 0.42 eV off (root mean square), or 0.38 eV without two partly finished cases. Diamond, SiC, GaN and ZnO were then set aside, as their barriers had been 0.6 to 1.2 eV off in separate checks of changing the contact, and on the other eleven it was 0.30 eV off, against 0.58 eV for predicting none, with barriers that were 0.16 eV too low on average, and nearly 0.4 eV on ZnS, ZnTe and CdTe. The difference between two contacts on one III–V crystal was worse than predicting none, and so was that between two nitrides or other such compounds on Si or Ge. On Ge, counting a later comparison, six of the seven contacts that were calculated under 0.35 eV measure 0.49 to 0.60. The ordered alloys, InAs, GaSb, AlSb, AlP, BP, BAs, BeTe, CdSe, the polar faces of CdS, compound contacts on any of these but Si and Ge, hole barriers, interface energies and the effect of changing the face are unchecked.", "properties": {"electron barrier": {"bar": "missed, with an error in a change of 0.42 eV, against a bar of 0.40 and 1.50 for predicting no change, once two partly finished cases are counted", "least_change_taken_as_resolved": "0.45 eV"}}, "failed": {"a barrier's change between two contacts on one III–V crystal": "an error in a change of 0.22 eV, against a bar of 0.40 and 0.17 for predicting no change", "a barrier's change between two nitrides or other such compounds on Si or Ge": "an error in a change of 0.36 eV, against a bar of 0.40 and 0.26 for predicting no change"}}, "notes": ["with one cell, the barrier is that of the arrangement found, and another search could give a different one", "every interface is clean and at 0 K; the search lets the outer 3 to 4 Å of each crystal mix, which for a reactive metal can take up most or all of the contact, as that may be only 11 Å thick", "the search is short and can miss the lowest arrangement, and the barriers have no image lowering or band bending", "the k-mesh is shifted to leave out the zone's centre, so states at a band's very edge aren't sampled; a negative barrier means that the Fermi level lies in the band, and its size is rough", "VASP supplied the band edges' small steps from the k-mesh to the true extrema, and the spin–orbit shift"], "electron_barrier_eV": 1.19, "hole_barrier_eV": 0.75, "hse06_band_gap_eV": 1.95, "interface_energy_J_per_m2": 2.14, "interface_energy_with_no_reservoir_J_per_m2": 2.62, "values_are": "means over the cells", "cells_without_a_result": 0, "barrier_standard_error_eV": 0.27, "barrier_standard_error_is": "from the difference between a cell's two interfaces", "chemical_potentials_against_the_elements_eV": {"B": -0.48, "P": -0.48, "V": -0.7, "Si": -0.35}, "cells": [{"contact_face": "(10-10)", "contact_strains_percent": [1.3, 0.0], "area_angstrom2": 58.1, "formula": "B52P52Si36V23", "electron_barrier_eV": 1.19, "hole_barrier_eV": 0.75, "interface_energy_J_per_m2": 2.14, "rough_electron_barriers_at_the_semiconductors_upper_and_lower_faces_from_the_field_in_its_middle_eV": [1.47, 0.92], "k_mesh": [4, 4, 1], "largest_force_eV_per_angstrom": 0.08, "relaxation_settled": true, "thickest_mixed_layer_angstrom": 0.0, "contact_atoms": 59, "contact_atoms_over_3.6_angstrom_from_the_semiconductors": 38, "structure_from_the_learned_potential": {"lattice_angstrom": [[6.409, 4.532, 0.0], [-6.409, 4.532, 0.0], [1.601, -0.071, 34.292]], "species": ["Si", "Si", "Si", "Si", "Si", "Si", "V", "V", "Si", "Si", "Si", "Si", "Si", "Si", "V", "V", "V", "V", "V", "P", "P", "B", "B", "P", "P", "B", "B", "P", "B", "P", "P", "B", "P", "B", "B", "B", "P", "B", "P", "P", "P", "B", "B", "B", "P", "B", "P", "B", "P", "B", "P", "B", "P", "B", "P", "B", "P", "B", "P", "B", "P", "B", "P", "B", "P", "B", "P", "B", "P", "B", "P", "B", "P", "B", "P", "B", "P", "B", "P", "B", "P", "B", "P", "B", "P", "B", "P", "B", "P", "B", "P", "B", "P", "B", "P", "B", "P", "B", "P", "B", "P", "B", "P", "B", "P", "B", "P", "B", "B", "P", "P", "B", "B", "P", "P", "B", "B", "P", "P", "P", "P", "B", "B", "V", "V", "V", "V", "Si", "Si", "Si", "Si", "Si", "Si", "V", "V", "Si", "Si", "Si", "Si", "Si", "Si", "V", "V", "V", "V", "Si", "Si", "Si", "Si", "Si", "Si", "V", "V", "Si", "Si", "Si", "Si", "Si", "Si", "V", "V", "V", "V"], "cartesian_positions_angstrom": [[0.81, 4.392, -15.372], [-5.603, 4.41, -15.307], [2.959, 5.509, -14.73], [-3.464, 5.489, -14.717], [-1.326, 7.85, -14.696], [-1.346, 3.316, -14.669], [0.814, 6.672, -14.103], [0.812, 2.134, -14.024], [2.938, 3.287, -13.45], [-1.318, 5.584, -13.439], [-1.277, 1.004, -13.434], [-3.502, 3.283, -13.33], [0.728, 4.467, -12.921], [-5.654, 4.334, -12.682], [3.032, 5.512, -12.247], [-3.376, 5.57, -12.212], [-1.364, 3.278, -12.121], [-1.491, 7.826, -12.111], [1.734, 3.253, -11.155], [-1.57, 5.766, -10.514], [-1.582, 1.231, -10.512], [6.337, 4.485, -10.507], [-0.019, 4.536, -10.459], [1.596, 5.701, -10.435], [-4.862, 5.572, -10.417], [-3.153, 4.56, -10.358], [3.249, 4.559, -10.318], [-0.012, 7.933, -8.86], [1.6, 2.29, -8.831], [-3.182, 3.387, -8.841], [-0.017, 3.422, -8.833], [1.604, 6.81, -8.811], [3.24, 3.382, -8.81], [-1.594, 2.264, -8.806], [-1.58, 6.785, -8.795], [0.005, 0.002, -7.238], [1.608, 1.137, -7.226], [-3.198, 4.528, -7.22], [-1.597, 1.131, -7.218], [1.606, 5.676, -7.21], [-1.596, 5.658, -7.21], [0.014, 4.542, -7.205], [3.201, 4.54, -7.198], [1.605, 6.802, -5.605], [0.004, 3.397, -5.613], [-1.598, 6.797, -5.61], [-3.203, 3.4, -5.612], [-1.599, 2.264, -5.612], [3.207, 3.395, -5.608], [1.604, 2.266, -5.612], [0.004, 7.935, -5.621], [-3.205, 4.532, -4.006], [1.602, 5.665, -4.006], [0.0, 0.0, -4.006], [-1.602, 5.665, -4.006], [0.0, 4.532, -4.006], [-1.602, 1.133, -4.006], [3.205, 4.532, -4.006], [1.602, 1.133, -4.006], [-1.602, 6.798, -2.403], [-3.205, 3.399, -2.403], [1.602, 2.266, -2.403], [0.0, 7.931, -2.403], [1.602, 6.798, -2.403], [0.0, 3.399, -2.403], [-1.602, 2.266, -2.403], [3.205, 3.399, -2.403], [-6.409, 4.532, -0.801], [-1.602, 5.665, -0.801], [3.205, 4.532, -0.801], [1.602, 1.133, -0.801], [-3.205, 4.532, -0.801], [1.602, 5.665, -0.801], [0.0, 4.532, -0.801], [-1.602, 1.133, -0.801], [1.602, 2.266, 0.801], [0.0, 7.931, 0.801], [-1.602, 2.266, 0.801], [3.205, 3.399, 0.801], [-1.602, 6.798, 0.801], [-3.205, 3.399, 0.801], [1.602, 6.798, 0.801], [0.0, 3.399, 0.801], [3.205, 4.532, 2.403], [1.602, 1.133, 2.403], [0.0, 4.532, 2.403], [-1.602, 1.133, 2.403], [0.0, 0.0, 2.403], [-1.602, 5.665, 2.403], [-3.205, 4.532, 2.403], [1.602, 5.665, 2.403], [-1.602, 2.266, 4.006], [3.205, 3.399, 4.006], [1.602, 6.798, 4.006], [0.0, 3.399, 4.006], [1.602, 2.266, 4.006], [0.0, 7.931, 4.006], [-1.602, 6.798, 4.006], [-3.205, 3.399, 4.006], [0.0, 4.532, 5.604], [-1.609, 1.127, 5.605], [-3.211, 4.53, 5.621], [1.602, 5.671, 5.617], [3.197, 4.531, 5.621], [1.603, 1.138, 5.616], [0.0, -0.0, 5.604], [-1.609, 5.66, 5.605], [-1.614, 2.267, 7.179], [-1.614, 6.8, 7.179], [-0.02, 3.377, 7.214], [-0.021, 7.909, 7.213], [1.604, 2.278, 7.225], [1.604, 6.81, 7.226], [-3.198, 3.409, 7.256], [3.211, 3.409, 7.256], [-0.048, 4.538, 8.722], [6.361, 4.538, 8.722], [-4.804, 5.63, 8.804], [1.605, 5.629, 8.804], [-1.623, 1.23, 8.876], [-1.623, 5.762, 8.876], [-3.177, 4.528, 8.881], [3.233, 4.528, 8.881], [-1.709, 7.77, 10.473], [-1.709, 3.238, 10.474], [0.168, 0.934, 10.594], [0.168, 5.466, 10.595], [-3.936, 4.298, 11.01], [2.473, 4.298, 11.01], [0.352, 7.751, 11.711], [0.352, 3.219, 11.712], [-1.913, 5.485, 11.796], [4.496, 5.485, 11.796], [2.417, 2.06, 12.431], [2.417, 6.592, 12.431], [4.586, 3.238, 13.03], [-1.823, 3.238, 13.032], [0.281, 0.894, 13.083], [0.281, 5.426, 13.084], [-3.978, 4.322, 13.662], [2.432, 4.321, 13.662], [-1.865, 5.467, 14.381], [4.545, 5.469, 14.38], [0.291, 3.194, 14.382], [0.291, 7.726, 14.38], [2.418, 2.063, 15.049], [2.417, 6.596, 15.046], [0.285, 5.496, 15.692], [0.286, 0.964, 15.691], [-1.859, 3.172, 15.685], [-1.858, 7.702, 15.678], [2.416, 4.33, 16.322], [-3.993, 4.332, 16.327], [-1.855, 5.492, 16.949], [4.556, 5.494, 16.946], [0.277, 3.17, 16.963], [0.281, 7.703, 16.956], [2.417, 6.6, 17.592], [2.417, 2.058, 17.6], [-1.862, 7.724, 18.263], [-1.867, 3.197, 18.277], [0.28, 5.468, 18.273], [0.286, 0.939, 18.27]]}, "structure_relaxed_in_r2scan": {"lattice_angstrom": [[6.409, 4.532, 0.0], [-6.409, 4.532, 0.0], [1.693, -0.079, 34.333]], "species": ["Si", "Si", "Si", "Si", "Si", "Si", "V", "V", "Si", "Si", "Si", "Si", "Si", "Si", "V", "V", "V", "V", "V", "P", "P", "B", "B", "P", "P", "B", "B", "P", "B", "P", "P", "B", "P", "B", "B", "B", "P", "B", "P", "P", "P", "B", "B", "B", "P", "B", "P", "B", "P", "B", "P", "B", "P", "B", "P", "B", "P", "B", "P", "B", "P", "B", "P", "B", "P", "B", "P", "B", "P", "B", "P", "B", "P", "B", "P", "B", "P", "B", "P", "B", "P", "B", "P", "B", "P", "B", "P", "B", "P", "B", "P", "B", "P", "B", "P", "B", "P", "B", "P", "B", "P", "B", "P", "B", "P", "B", "P", "B", "B", "P", "P", "B", "B", "P", "P", "B", "B", "P", "P", "P", "P", "B", "B", "V", "V", "V", "V", "Si", "Si", "Si", "Si", "Si", "Si", "V", "V", "Si", "Si", "Si", "Si", "Si", "Si", "V", "V", "V", "V", "Si", "Si", "Si", "Si", "Si", "Si", "V", "V", "Si", "Si", "Si", "Si", "Si", "Si", "V", "V", "V", "V"], "cartesian_positions_angstrom": [[0.776, 4.432, -15.373], [-5.642, 4.453, -15.318], [2.93, 5.551, -14.741], [-3.491, 5.529, -14.724], [-1.367, 7.89, -14.698], [-1.404, 3.354, -14.681], [0.775, 6.71, -14.117], [0.771, 2.183, -14.034], [2.893, 3.322, -13.489], [-1.341, 5.621, -13.443], [-1.297, 1.038, -13.453], [-3.567, 3.322, -13.336], [0.683, 4.498, -12.919], [-5.704, 4.365, -12.688], [3.031, 5.539, -12.245], [-3.395, 5.6, -12.204], [-1.449, 3.342, -12.114], [-1.569, 7.892, -12.082], [1.768, 3.271, -11.204], [-1.585, 5.756, -10.5], [-1.572, 1.251, -10.51], [6.341, 4.486, -10.499], [-0.032, 4.522, -10.432], [1.567, 5.71, -10.435], [-4.856, 5.543, -10.4], [-3.152, 4.536, -10.376], [3.259, 4.568, -10.325], [-0.018, 7.921, -8.856], [1.589, 2.281, -8.837], [-3.188, 3.385, -8.837], [-0.027, 3.423, -8.815], [1.603, 6.797, -8.805], [3.242, 3.384, -8.817], [-1.599, 2.262, -8.794], [-1.585, 6.776, -8.791], [0.008, -0.002, -7.237], [1.607, 1.137, -7.226], [-3.204, 4.527, -7.222], [-1.596, 1.124, -7.214], [1.603, 5.67, -7.205], [-1.599, 5.652, -7.203], [0.008, 4.533, -7.195], [3.202, 4.533, -7.204], [1.605, 6.797, -5.604], [0.004, 3.395, -5.606], [-1.599, 6.797, -5.608], [-3.206, 3.397, -5.612], [-1.6, 2.263, -5.609], [3.207, 3.395, -5.608], [1.606, 2.264, -5.613], [0.007, 7.932, -5.619], [-3.205, 4.532, -4.006], [1.602, 5.665, -4.006], [0.0, 0.0, -4.006], [-1.602, 5.665, -4.006], [0.0, 4.532, -4.006], [-1.602, 1.133, -4.006], [3.205, 4.532, -4.006], [1.602, 1.133, -4.006], [-1.602, 6.798, -2.403], [-3.205, 3.399, -2.403], [1.602, 2.266, -2.403], [0.0, 7.931, -2.403], [1.602, 6.798, -2.403], [0.0, 3.399, -2.403], [-1.602, 2.266, -2.403], [3.205, 3.399, -2.403], [-6.409, 4.532, -0.801], [-1.602, 5.665, -0.801], [3.205, 4.532, -0.801], [1.602, 1.133, -0.801], [-3.205, 4.532, -0.801], [1.602, 5.665, -0.801], [0.0, 4.532, -0.801], [-1.602, 1.133, -0.801], [1.602, 2.266, 0.801], [0.0, 7.931, 0.801], [-1.602, 2.266, 0.801], [3.205, 3.399, 0.801], [-1.602, 6.798, 0.801], [-3.205, 3.399, 0.801], [1.602, 6.798, 0.801], [0.0, 3.399, 0.801], [3.205, 4.532, 2.403], [1.602, 1.133, 2.403], [0.0, 4.532, 2.403], [-1.602, 1.133, 2.403], [0.0, 0.0, 2.403], [-1.602, 5.665, 2.403], [-3.205, 4.532, 2.403], [1.602, 5.665, 2.403], [-1.602, 2.266, 4.006], [3.205, 3.399, 4.006], [1.602, 6.798, 4.006], [0.0, 3.399, 4.006], [1.602, 2.266, 4.006], [0.0, 7.931, 4.006], [-1.602, 6.798, 4.006], [-3.205, 3.399, 4.006], [-0.006, 4.532, 5.608], [-1.615, 1.121, 5.6], [-3.22, 4.529, 5.618], [1.594, 5.67, 5.611], [3.19, 4.529, 5.618], [1.594, 1.139, 5.612], [-0.006, -0.0, 5.608], [-1.615, 5.652, 5.599], [-1.618, 2.268, 7.166], [-1.618, 6.799, 7.166], [-0.028, 3.382, 7.218], [-0.028, 7.914, 7.219], [1.592, 2.273, 7.22], [1.592, 6.804, 7.219], [-3.201, 3.4, 7.25], [3.208, 3.4, 7.25], [-0.071, 4.511, 8.758], [6.338, 4.511, 8.758], [-4.806, 5.607, 8.781], [1.602, 5.608, 8.781], [-1.627, 1.255, 8.868], [-1.628, 5.786, 8.868], [-3.172, 4.53, 8.864], [3.237, 4.53, 8.864], [-1.616, 7.802, 10.47], [-1.619, 3.27, 10.471], [0.182, 1.008, 10.592], [0.181, 5.539, 10.592], [-3.892, 4.346, 10.986], [2.517, 4.346, 10.984], [0.429, 7.812, 11.698], [0.428, 3.282, 11.699], [-1.889, 5.512, 11.794], [4.521, 5.512, 11.793], [2.473, 2.103, 12.462], [2.475, 6.636, 12.463], [4.653, 3.274, 13.022], [-1.756, 3.276, 13.023], [0.315, 0.949, 13.078], [0.316, 5.481, 13.076], [-3.932, 4.366, 13.662], [2.476, 4.363, 13.664], [-1.817, 5.511, 14.393], [4.588, 5.514, 14.391], [0.346, 3.228, 14.387], [0.346, 7.759, 14.384], [2.467, 2.1, 15.076], [2.466, 6.636, 15.072], [0.332, 5.518, 15.698], [0.329, 0.988, 15.699], [-1.805, 3.213, 15.698], [-1.806, 7.743, 15.693], [2.469, 4.366, 16.335], [-3.94, 4.367, 16.352], [-1.804, 5.525, 16.979], [4.608, 5.526, 16.974], [0.327, 3.205, 16.988], [0.33, 7.739, 16.974], [2.465, 6.635, 17.616], [2.468, 2.102, 17.626], [-1.802, 7.757, 18.295], [-1.825, 3.234, 18.308], [0.336, 5.5, 18.3], [0.342, 0.965, 18.291]]}}], "notes_on_the_results": {"notes": ["the search could add or remove atoms at the chemical potentials given, as if from a reservoir, and the interface energy includes what that gained; had the two crystals been their only source, with pure elements left over, the same cells would give 2.62 J/m², or less if those elements reacted in turn"]}, "run_times": ["structure search with the learned potential PET-MAD (163 atoms): 995 s on 16 vCPUs (AMD EPYC).", "r²SCAN relaxation in our DFT code (163 atoms): 110 s on 16 vCPUs (AMD EPYC).", "r²SCAN single point in our DFT code (163 atoms): 420 s on 16 vCPUs (AMD EPYC)."]}